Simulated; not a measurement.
{"step": "CH3OH* → CH3* + OH*", "covered_by": "(MeCp)*, 3 in the cell, or 1.7 a nm²", "abbreviations": {"MeCp": "methylcyclopentadienyl, C6H7"}, "face": "Rh(211)", "about": "Part of a network of reactions for the thermal atomic layer deposition of Rh on itself. The slab was cut from the crystal at rev-vdW-DF2's lattice (a = 3.811 Å), and is 8.4 Å thick, with its lowest 50% of atoms held. It has (111) terraces three atoms wide, between (100) steps. In rev-vdW-DF2's tests of this slab with Cl, CO and an adatom, a finer k-mesh than the energies' moved an energy of adsorption by up to 0.02 eV (1.3%), a wider cell (where the site was the same) by 0.006 eV (0.4%), and more held layers by 0.03 eV (1.7%), where the percentages are of those energies' mean size. The clean slab has no moment in rev-vdW-DF2, but r²SCAN+rVV10 has a magnetic state that is 2 meV an atom lower, which isn't used.", "method": "Plane-wave PAW DFT in our DFT code. rev-vdW-DF2 made the structures and vibrations, from starts that learned potentials proposed, and r²SCAN+rVV10, optB88-vdW and RPBE are single points on those structures. optB88-vdW is close kin to rev-vdW-DF2, so their agreement shows little. RPBE has no dispersion, so it binds large fragments too weakly, to the slab and to each other. A star marks what is adsorbed. Energies are electronic, with no zero-point energy unless they say so. PET-MAD ran with D3 dispersion. The slab is Rh120, with its lowest 60 atoms held, in a cell of 1.78 nm² by 25 Å, with a dipole correction. Its k-mesh is 2×2 shifted for structures and 2×2 shifted for energies, which are extrapolated from a Gaussian smearing of 0.2 eV. Each energy had a search for lower electronic states. rev-vdW-DF2's also tested for a magnet, and the other methods have spin only where it found one. In a bond or a structure the slab's atoms are marked (s) and the layer's (l), and z is from the slab's highest atom under the layer alone. Atoms count as bonded within 1.22 times the sum of their covalent radii plus 0.1 Å, and hollows of different stacking aren't told apart. Wavenumbers are with the slab held still, so by the reduced mass the stretch of a bond to one of its atoms is too low, by up to about half where that atom is much the lighter. The layer is held still too, so the stretch of a heavy atom's bond to one of its light atoms can be several times too low. The layer's copies are spectators, and whatever the equation names is added to them. Every structure has that same count, which stay whole on the slab but are arranged anew, and its energy is taken against the layer alone, as its own search arranged it, which needn't be the lowest way. What is added can squeeze the spectators into the rest of a small cell, which can cost more than on a wide face at this coverage. Only a metal atom that is added, bare or in a complex, may bond to spectators, and not if one of its ligands is their like. Any other bond to one counts as another species, and so as another step. Whether such a layer would form, or last at a process's temperature, isn't tested here. Each reactant and product is at its lowest found, in a cell of its own with the whole layer.", "the_layer_alone_in_rev-vdW-DF2": {"copies_by_their_bonds": {"C to 1 Rh (×5)": 3}}, "search": "The learned potential PET-MAD began 18 scans and 40 guesses with the bonds half made, tried tops in 112 further arrangements of the spectators, and refined the lowest. DFT tried 3 of its lowest paths, and a lower one may exist. Moves between sites, of the spectators too, are taken to be faster than the step.", "known_errors": ["Against 15 barriers of small molecules on Ru, Rh, Ir and NiAl, derived from measurements (three are those of functionals that match molecular beams, one of them RPBE), the mean absolute error was 0.41 eV (46% of the mean size) in rev-vdW-DF2, 0.50 (55%) in r²SCAN+rVV10, 0.35 (39%) in optB88-vdW and 0.16 (18%) in RPBE. On average rev-vdW-DF2 put the 7 from the gas 0.56 eV (77%) too low, the 5 splittings on the surface 0.29 eV (31%) too low and the 3 recombinations 0.28 eV (22%) too high. In rev-vdW-DF2, 29 differences between them of over 0.2 eV (0.87 on average) were 58% off, and 86% had the right sign. So rev-vdW-DF2 missed our pass mark (0.2 eV and 25%, with differences under 50% off and 85% right in sign). RPBE met it. Trends between faces are barely tested. No measured case had a halogen, a precursor or a large ligand, or was on Mo or a silicide.", "That check is of clean faces. Among spectators only two values were checked, water's binding among O on Ru and CO's barrier to burning among O on Rh (with 0.44 of a layer, against the measured 0.5), and the mean absolute error was 0.18 eV (20% of the mean size) in rev-vdW-DF2, 0.33 (37%) in r²SCAN+rVV10, 0.18 (21%) in optB88-vdW and 0.27 (30%) in RPBE. These are too few for a pass.", "A lower arrangement may exist. A fragment that is no step's reactant has seldom had such a start.", "Of 161 random states and tops on covered faces, a search twice as long from another seed found one lower by over 0.1 eV for 29 (18%), by 1.12 eV at most, and only a higher one for 25. It found one for 1 of the 2 that had none.", "In 14 random cases with no spin in the narrower cells, VASP's r²SCAN+rVV10 gave the saddles' heights over their two ends within 0.008 eV of this program's on average (1.0% of their mean size), and 0.04 eV at worst."], "outcome": "The top is a saddle that was converged on DFT's forces, with a negative curvature along its mode. DFT relaxations from its two sides gave the structures before and after it. Those could stop at 0.05 eV/Å, so either may be a shelf and no true minimum.", "top_above_the_reactants_eV": {"covered": {"rev-vdW-DF2": 1.58, "r²SCAN+rVV10": 1.64, "optB88-vdW": 1.58, "RPBE": 1.77, "range": "0.19 eV, 12% of their mean size (0.06 eV without RPBE)"}, "clean": {"rev-vdW-DF2": 1.37, "r²SCAN+rVV10": 1.45, "optB88-vdW": 1.34, "RPBE": 1.6}}, "top_above_the_free_molecule_eV": {"covered": {"rev-vdW-DF2": 0.77, "r²SCAN+rVV10": 0.69, "optB88-vdW": 0.71, "RPBE": 1.65, "range": "0.96 eV, 101% of their mean size (0.08 eV without RPBE)", "signs": "agree"}, "clean": {"rev-vdW-DF2": 0.55, "r²SCAN+rVV10": 0.47, "optB88-vdW": 0.48, "RPBE": 1.39}}, "top_above_the_products_eV": {"covered": {"rev-vdW-DF2": 2.56, "r²SCAN+rVV10": 2.78, "optB88-vdW": 2.5, "RPBE": 2.84, "range": "0.34 eV, 13% of their mean size (0.28 eV without RPBE)"}, "clean": {"rev-vdW-DF2": 2.27, "r²SCAN+rVV10": 2.5, "optB88-vdW": 2.19, "RPBE": 2.39}}, "reaction_energy_eV": {"covered": {"rev-vdW-DF2": -0.98, "r²SCAN+rVV10": -1.14, "optB88-vdW": -0.93, "RPBE": -1.08, "range": "0.21 eV, 20% of their mean size (0.21 eV without RPBE)", "signs": "agree"}, "clean": {"rev-vdW-DF2": -0.9, "r²SCAN+rVV10": -1.05, "optB88-vdW": -0.85, "RPBE": -0.79}}, "rise_of_the_top_from_the_clean_face_eV": {"rev-vdW-DF2": 0.22, "r²SCAN+rVV10": 0.23, "optB88-vdW": 0.23, "RPBE": 0.25, "range": "0.03 eV, 13% of their mean size (0.01 eV without RPBE)", "signs": "agree"}, "rates": {"about": "By transition-state theory, at kT/h over the highest in free energy of the top and the two sides, with no tunnelling, diffusion or count of equivalent paths. Where two fragments meet, a constant is per site, and is to be multiplied by both coverages. The adsorbate's atoms vibrate harmonically on a rigid slab, with imaginary modes and those under 50 cm⁻¹ raised to that, which understates the entropy of what is loosely bound. They leave out the layer's own vibrations and the entropy of its arrangements.", "°C": [200, 300, 400], "forward": {"rev-vdW-DF2_zero_point_change_to_the_top_eV": -0.13, "rev-vdW-DF2_prefactor_over_the_top_at_300_°C_per_s": "1.7e+12", "log10_rate_constant_per_s": {"rev-vdW-DF2": [-3.3, -0.5, 1.5], "r²SCAN+rVV10": [-3.9, -1.1, 1.0], "optB88-vdW": [-3.3, -0.5, 1.5], "RPBE": [-5.3, -2.2, 0.0], "range": [2.0, 1.7, 1.5], "range_without_RPBE": [0.6, 0.6, 0.5]}}, "backward": {"rev-vdW-DF2_zero_point_change_to_the_top_eV": 0.0, "rev-vdW-DF2_prefactor_over_the_top_at_300_°C_per_s": "6.9e+12", "log10_rate_constant_per_s": {"rev-vdW-DF2": [-14.4, -9.7, -6.3], "r²SCAN+rVV10": [-16.8, -11.6, -7.9], "optB88-vdW": [-13.9, -9.2, -5.9], "RPBE": [-17.5, -12.1, -8.4], "range": [3.6, 2.9, 2.5], "range_without_RPBE": [2.9, 2.4, 2.0]}}, "from_the_gas": {"about": "Of an ideal gas that is trapped at every collision, and then either leaves or takes this step, on 15 sites a nm². It assumes a free way to where the path begins, which may be a ready hole in the layer, so the real chance may be orders of magnitude lower.", "collisions_per_site_and_s_at_10_Pa": [14000.0, 13000.0, 12000.0], "log10_chance_per_collision_if_the_way_in_is_free": {"rev-vdW-DF2": [-11.3, -9.9, -8.8], "r²SCAN+rVV10": [-10.4, -9.2, -8.2], "optB88-vdW": [-10.7, -9.3, -8.4], "RPBE": [-20.6, -17.5, -15.4], "range": [10.2, 8.3, 7.2], "range_without_RPBE": [0.9, 0.7, 0.6]}}}, "in_rev-vdW-DF2": {"apart": {"CH3OH*": "O to 1 Rh", "CH3*": "C to 2 Rh; H to 1 Rh", "OH*": "O to 2 Rh"}, "along_the_path": {"before": {"eV_against_the_top_on_the_structures_mesh": -1.45, "parting_C1–O5_Å": 1.44, "bonded": "O to 1 Rh"}, "top": {"eV_against_the_top_on_the_structures_mesh": 0.0, "parting_C1–O5_Å": 2.0, "bonded": "C to 1 Rh; O to 1 Rh"}, "after": {"eV_against_the_top_on_the_structures_mesh": -1.55, "parting_C1–O5_Å": 3.61, "bonded": "C to 1 Rh; O to 2 Rh"}}, "at_the_top": {"bonds_to_the_slab_Å": {"C1–Rh(s)": [2.43], "O5–Rh(s)": [2.11]}, "own_bonds_Å": {"C1–H2": 1.1, "C1–H3": 1.09, "C1–H4": 1.09, "O5–H6": 0.98}, "bader_charge_e": -0.25, "bader_charges_e": {"C1": -0.07, "H2": 0.08, "H3": 0.04, "H4": 0.09, "O5": -0.91, "H6": 0.52}, "work_function_eV": {"the_layer_alone": 4.05, "with_it": 3.95}, "wavenumbers_cm-1": "575i 93 128 181 227 253 330 551 742 797 872 884 1248 1326 2775 3018 3107 3561", "to_the_nearest_spectators_Å": ["H3–H(l) 2.20", "H3–H(l) 2.28", "O5–H(l) 3.29"], "structure_Å": "C1 0.00 0.00 1.39; H2 -0.43 0.83 0.81; H3 -0.21 -0.05 2.46; H4 0.57 -0.82 0.95; O5 1.68 1.07 1.31; H6 1.40 1.94 1.64; Rh(s) -1.82 -0.75 -0.03; Rh(s) 2.21 1.45 -0.70; H(l) -0.77 -2.09 3.05; H(l) -0.87 2.09 2.87; H(l) 3.44 -1.60 2.08"}}, "notes": ["Some of the clean face's values are from a cell of another width."], "run_times": ["a search for a fragment's layers with the learned potential PET-MAD (250 atoms): 10,582 s on 16 vCPUs (AMD EPYC).", "anneals by molecular dynamics, and relaxations with a learned potential, and not DFT (159 atoms): 96 s on one shared H100.", "relaxations with a learned potential, and not DFT (159 atoms): 2 s on one shared H100.", "rev-vdW-DF2 relaxation of a slab in our DFT code, 4 runs (159 atoms): 344 to 1,196 s each on 16 vCPUs (AMD EPYC).", "rev-vdW-DF2 single point on a slab in our DFT code, with a search for lower electronic states, 4 runs (159 to 165 atoms): 113 to 1,054 s each on 16 vCPUs (AMD EPYC, Intel Xeon).", "a search for a fragment's poses with the learned potential PET-MAD (126 atoms): 472 s on 16 vCPUs (AMD EPYC).", "a search for a step's saddles with the learned potential PET-MAD, 2 runs (126 to 165 atoms): 2,398 to 3,981 s each on 16 vCPUs (AMD EPYC).", "a search for a fragment's poses among spectators with the learned potential PET-MAD (165 atoms): 917 s on 16 vCPUs (Intel Xeon).", "rev-vdW-DF2 search for a saddle and its ends in our DFT code, with the learned potential PET-MAD choosing the steps (165 atoms): 4,637 s on 16 vCPUs (AMD EPYC).", "r²SCAN+rVV10 single point on a slab in our DFT code, with a search for lower electronic states, 2 runs (159 to 165 atoms): 455 to 660 s each on 16 vCPUs (Intel Xeon).", "optB88-vdW single point on a slab in our DFT code, with a search for lower electronic states, 2 runs (159 to 165 atoms): 109 to 123 s each on 16 vCPUs (AMD EPYC).", "RPBE single point on a slab in our DFT code, with a search for lower electronic states, 2 runs (159 to 165 atoms): 103 to 156 s each on 16 vCPUs (AMD EPYC, Intel Xeon).", "rev-vdW-DF2 force constants of an adsorbate by finite differences in our DFT code (165 atoms): 1,803 s on 16 vCPUs (AMD EPYC)."]}